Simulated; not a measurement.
{"formula": "Cs2AgBiCl6", "space_group": "Fm-3m", "property": "the gap, split-off energies, and Rashba and valley splittings of an insulator", "method": {"name": "a study of the band edges with spin–orbit coupling, starting from the crystal as relaxed in r²SCAN+rVV10", "program": "dft", "settings": {"functional": "r2SCAN"}, "run_in": "r²SCAN with spin–orbit coupling", "as_run": ["The DFT code calculated the crystal again in r²SCAN with spin–orbit coupling, self-consistently and with no atom moved."], "in_general": "The DFT code finds the band edges self-consistently with spin–orbit coupling, on the ground state's structure. A Rashba or other linear coefficient is half the slope at which the spins' branches part, from where time reversal joins them. In r²SCAN, split-off energies lie typically 5% under the measurements in Carrier and Wei (arXiv:cond-mat/0403409). One giant Rashba splitting matches Sakano's photoemission (arXiv:1205.3005). The gaps are too narrow. The DFT code gives the levels and spins. Our own scripts take their differences and slopes, and take the crystal field out of a split-off energy by Hopfield's model."}, "notes": ["The DFT code calculated the crystal again in r²SCAN with spin–orbit coupling, self-consistently and with no atom moved.", "The crystal has an inversion, which with time reversal keeps every level twofold, so no band's spins are split."], "values": {"band_gap_with_spin–orbit_coupling_in_r²SCAN_in_eV": 1.71, "split-off_energy_of_the_valence_edge_in_r²SCAN_in_eV": null, "spin_splitting_at_the_valence_edge_in_r²SCAN_in_meV": 0, "linear_coefficient_of_the_valence_edge's_spin_splitting_in_r²SCAN_in_eV_Å": 0, "share_of_Rashba's_pattern_in_the_valence_edge's_spins_in_r²SCAN_in_%": 0, "share_of_the_valence_edge's_spins_on_one_axis_in_r²SCAN_in_%": null, "overall_share_of_the_valence_edge's_spins_on_one_axis_in_r²SCAN_in_%": null, "split-off_energy_of_the_conduction_edge_in_r²SCAN_in_eV": null, "spin_splitting_at_the_conduction_edge_in_r²SCAN_in_meV": 0, "linear_coefficient_of_the_conduction_edge's_spin_splitting_in_r²SCAN_in_eV_Å": 0, "share_of_Rashba's_pattern_in_the_conduction_edge's_spins_in_r²SCAN_in_%": 0, "share_of_the_conduction_edge's_spins_on_one_axis_in_r²SCAN_in_%": null, "overall_share_of_the_conduction_edge's_spins_on_one_axis_in_r²SCAN_in_%": null, "valley_splitting_of_the_valence_edge_in_r²SCAN_in_meV": 0}, "structure": {"cell": {"a": 10.719}, "sites": [["Cs", "8c", 0.25, 0.25, 0.25], ["Ag", "4a", 0, 0, 0], ["Bi", "4b", 0.5, 0.5, 0.5], ["Cl", "24e", 0.2486, 0, 0]], "relaxed_in": "r²SCAN+rVV10", "starting_structure": "a measured one from the Crystallography Open Database"}, "notes_on_the_results": {"notes": ["Band gap with the coupling: 1.71 eV, indirect, from X to Γ, against 2.15 eV without it.", "Without the coupling, the conduction edge at L has three levels within 1.99 eV. With it, the second pair of levels there lies 2.00 eV higher than the first, and the third 2.91 eV higher. The closest fit to one threefold level has a split-off energy of 1.66 eV. That doesn't count as a value, since levels so far apart may be unrelated, and fit by chance.", "Without the coupling, the valence edge isn't a threefold level that lies clear of the other bands, so it gets no split-off energy."]}, "run_times": {"this_calculation": ["r²SCAN single point, 2 runs (10 atoms): 3 s (3×3×3 k-mesh) and 4 s (5×5×5 k-mesh) on 4 vCPUs (AMD EPYC).", "r²SCAN single point with band energies, 2 runs (10 atoms, 3×3×3 k-mesh): 5 s (bands at 22 k-points) and 7 s (bands at 14 k-points) on 4 vCPUs.", "r²SCAN+SOC single point with band energies (10 atoms, 3×3×3 k-mesh, with a search for the band edges over many further k-points): 43 s on 16 vCPUs (AMD EPYC).", "Together these used 13 vCPU-minutes."]}}